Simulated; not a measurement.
{"series": "N(CH3)2* + HI* → HN(CH3)2* + I*, on the clean faces of conductors", "what_changes": "the face", "about": "These values are gathered from the members' own records, and the series may have further members that aren't given here. A pair of members is compared in the methods that have both. The methods disagree on it if two put it in opposite orders, each by more than any stated margin, and it's otherwise too close to tell if one is within that margin. Signs are counted likewise. A percentage is null where the mean size is within the margin. Agreement between methods doesn't show that they're right.", "quantities": [{"quantity": "the reaction's energy, in eV", "methods_and_checks": ["Plane-wave PAW DFT. rev-vdW-DF2 made the structures and vibrations, from starts that learned potentials proposed, and r²SCAN+rVV10, optB88-vdW and RPBE are single points on those structures. optB88-vdW is close kin to rev-vdW-DF2, so their agreement shows little, and RPBE has no dispersion, so it binds large fragments too weakly. A star marks what is adsorbed. Each fragment is alone in its cell on a clean face, where a film that grows is crowded and rough. Energies are electronic, with no zero-point energy unless they say so. Against 9 binding energies of H, O and small molecules on Ru, Rh and Ir, derived from measurements, the mean absolute error was 0.33 eV (29% of the mean size) in rev-vdW-DF2, 0.49 (43%) in r²SCAN+rVV10, 0.33 (29%) in optB88-vdW and 0.29 (25%) in RPBE. In rev-vdW-DF2, all of them were too strong. RPBE's error is mostly that of NH₃ and two alkanes, which it binds too weakly or not at all. In rev-vdW-DF2, 7 differences between them of over 0.2 eV (0.61 on average) were 25% off, and 100% had the right sign. So rev-vdW-DF2 missed our pass mark (0.2 eV and 25%, with differences under 50% off and 85% right in sign). Trends between faces are barely tested. No measured case had a halogen, a precursor or a large ligand, or was on Mo or a compound."], "members": [{"member": "Mo(110)", "rev-vdW-DF2": -1.69, "r²SCAN+rVV10": -1.84, "optB88-vdW": -1.72, "RPBE": -1.89}, {"member": "W(110)", "rev-vdW-DF2": -1.66, "r²SCAN+rVV10": -1.79, "optB88-vdW": -1.69, "RPBE": -1.85}], "agreement": {"margin": 0.05, "all methods but RPBE": {"on_each_member's_sign": {"agree": 2, "disagree": 0}, "on_each_pair's_order": {"agree": 0, "disagree": 0, "too_close_to_tell": 1}}, "all methods": {"on_each_member's_sign": {"agree": 2, "disagree": 0}, "on_each_pair's_order": {"agree": 0, "disagree": 0, "too_close_to_tell": 1}}, "r²SCAN+rVV10 against rev-vdW-DF2": {"on_each_member's_sign": {"agree": 2, "disagree": 0}, "on_each_pair's_order": {"agree": 0, "disagree": 0, "too_close_to_tell": 1}, "mean_difference": -0.14, "mean_absolute_difference_as_percent_of_the_mean_size": 8.4, "mean_absolute_difference_in_changes_between_members_as_percent_of_their_mean_size": null}, "optB88-vdW against rev-vdW-DF2": {"on_each_member's_sign": {"agree": 2, "disagree": 0}, "on_each_pair's_order": {"agree": 0, "disagree": 0, "too_close_to_tell": 1}, "mean_difference": -0.03, "mean_absolute_difference_as_percent_of_the_mean_size": 1.8, "mean_absolute_difference_in_changes_between_members_as_percent_of_their_mean_size": null}, "RPBE against rev-vdW-DF2": {"on_each_member's_sign": {"agree": 2, "disagree": 0}, "on_each_pair's_order": {"agree": 0, "disagree": 0, "too_close_to_tell": 1}, "mean_difference": -0.195, "mean_absolute_difference_as_percent_of_the_mean_size": 11.6, "mean_absolute_difference_in_changes_between_members_as_percent_of_their_mean_size": null}}}, {"quantity": "the barrier, as the rise from the reactants to the highest of them, the top and the products, in eV", "methods_and_checks": ["Plane-wave PAW DFT. rev-vdW-DF2 made the structures and vibrations, from starts that learned potentials proposed, and r²SCAN+rVV10, optB88-vdW and RPBE are single points on those structures. optB88-vdW is close kin to rev-vdW-DF2, so their agreement shows little, and RPBE has no dispersion, so it binds large fragments too weakly. A star marks what is adsorbed. Each fragment is alone in its cell on a clean face, where a film that grows is crowded and rough. Energies are electronic, with no zero-point energy unless they say so. Against 15 barriers of small molecules on Ru, Rh, Ir and NiAl, derived from measurements (three are those of functionals that match molecular beams, one of them RPBE), the mean absolute error was 0.41 eV (46% of the mean size) in rev-vdW-DF2, 0.50 (55%) in r²SCAN+rVV10, 0.35 (39%) in optB88-vdW and 0.16 (18%) in RPBE. On average rev-vdW-DF2 put the 7 from the gas 0.56 eV (77%) too low, the 5 splittings on the surface 0.29 eV (31%) too low and the 3 recombinations 0.28 eV (22%) too high. In rev-vdW-DF2, 29 differences between them of over 0.2 eV (0.87 on average) were 58% off, and 86% had the right sign. So rev-vdW-DF2 missed our pass mark (0.2 eV and 25%, with differences under 50% off and 85% right in sign). RPBE met it. Trends between faces are barely tested. No measured case had a halogen, a precursor or a large ligand, or was on Mo or a silicide."]}]}